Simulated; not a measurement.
{"material": "amorphous La₂Si₂O₇", "defect": "interstitial C", "method": "These results are calculated by density functional theory, in the hybrid HSE06 unless a key names another functional. The film is modelled by 6 periodic cells, with no surface, which were chosen from 8 for a low energy, a wide gap and few dangling bonds. First the learned potential PET-MAD-S 1.6 quenched them from the melt at about 70 K/ps, with springs to keep hot anions from pairing. r²SCAN then aged each by keeping whichever of over 100 local disturbances lowered it, and r²SCAN+rVV10 relaxed it to zero stress. Plain r²SCAN then relaxed its atoms once more. Each site is a random hollow of a cell. The film only relaxes about the defect, and isn't melted or annealed with it, so an impurity that was there during growth may be bonded otherwise. The search can move the defect by a bond or more, and to another place at each charge. Our plane-wave PAW DFT code relaxed each charge at fixed volume and spin, first in r²SCAN (500 eV) from distorted starts and from the neighbouring charges' structures, and then in HSE06 (450 eV) from the best of those, at Γ. Spin–orbit coupling and zero-point motion are left out. Charged cells have Kumagai and Oba's correction, and vertical levels that of Gake et al., both in our own code, with the film's dielectric constants from perturbation theory in r²SCAN, at Γ in one to three of its cells.", "known_error": "In our tests, mostly on vacancies, H and main-group guests in oxides and nitrides, a site's thermodynamic level in HSE06 moved by 0.05 eV in VASP at the same structures (root mean square), by 0.2 in a cell four times as large, and by 0.2 with 60% more starts, which moved a mean of six sites by 0.1. Most hardly moved, and a few by 1 eV or more. Those starts moved HSE06's vertical levels by 0.4 eV, and formation energies in both HSE06 and r²SCAN by 0.2, apart from two sites in Si₃N₄. Where we compared them, HSE06's gaps of such cells lay from about 1.5 eV under measured ones (SiO₂ and AlN) to about 1 over (Nb₂O₅), so whether a level near an edge is in a real film's gap isn't settled.", "check_against_measurements": "In HSE06, eleven vertical levels in amorphous oxides were 0.9 eV from measured absorption, photoemission and detrapping energies (root mean square), which misses our bar of 0.6, though an absorption also has the attraction that these leave out. The error in a change was 1.2 eV, against 2.1 for predicting none. HSE06's thermodynamic levels in two silicate glasses failed against redox potentials in melts: under 80% of pairs were in order, and changes were worse than predicting none. A melt compensates each charge and these cells don't, and the errors follow the defect's charge, by about 1 eV for each unit.", "definitions": "A level is the Fermi level at which two relaxed charges are equal in energy, whatever barrier lies between them. A vertical level keeps the atoms of its first charge, and has no attraction between electron and hole. Each method's edges are its own highest filled and lowest empty levels of the same cell with nothing added. They can be tail states, and they and the film's own traps can lie on the miscoordinated atoms that a fast quench leaves. U is the level at which a charge gains an electron less that at which it loses one. It is given only at sites where every carrier is on or beside the defect, and the spin on the C changes in both steps with no bond between anions made or broken, so its mean needn't be the difference of the mean levels. A carrier counts as spread if under about half of it lies in a sphere of 15 atoms' volume. So small a cell can't hold a shallow, hydrogen-like state. A state with no unpaired electron is spin-restricted. Each method has its own state of each charge, which is the lowest that it found, except that one with a spread carrier has to be 0.7 eV lower to count, and one with a carrier trapped elsewhere 0.5 eV. Charges that weren't tried can be lower, as the film itself can trap further carriers. A bond is any contact within 0.45 Å of the covalent radii's sum that no third atom bridges at over 80°. Formation energies have the Fermi level at the method's own valence edge, and exchange atoms with graphite. They leave out what the glass itself gained, where undoing the defect shows a gain. If the C held all the change, its formal valence would be the charge.", "charges_tried": ["+4", "+3", "+2", "+1", "0", "−1", "−2", "−3", "−4"], "sites": 6, "levels": [{"charges": "+4/+3", "above_valence_edge_in_hse06_ev": {"mean": 3.44, "standard_deviation": 1.08, "sites": 6}, "below_conduction_edge_in_hse06_ev": {"mean": 2.39, "standard_deviation": 0.93, "sites": 6}, "above_valence_edge_by_site_in_hse06_ev": [5.23, 3.72, 3.14, 1.94, 2.98, 3.64], "above_valence_edge_where_all_carriers_are_on_or_beside_the_defect_in_hse06_ev": {"mean": 3.74, "standard_deviation": 0.89, "sites": 5}, "above_valence_edge_in_r2scan_ev": {"mean": 2.52, "standard_deviation": 1.13, "sites": 6}, "notes_on_hse06": ["At 1 of the 6 sites a carrier lies mainly on the film's atoms beyond the defect's first neighbours at charge +4, in a trap that the film has anyway or that the defect made."]}, {"charges": "+3/+2", "above_valence_edge_in_hse06_ev": {"mean": 1.32, "standard_deviation": 0.87, "sites": 6}, "below_conduction_edge_in_hse06_ev": {"mean": 4.51, "standard_deviation": 0.81, "sites": 6}, "above_valence_edge_by_site_in_hse06_ev": [2.37, 1.76, 0.75, -0.12, 1.59, 1.58], "above_valence_edge_in_r2scan_ev": {"mean": 0.52, "standard_deviation": 0.83, "sites": 6}, "notes_on_hse06": ["At 1 of the 6 sites it lies below the valence edge, so charge +3 is at best metastable."]}, {"charges": "+2/+1", "above_valence_edge_in_hse06_ev": {"mean": 3.65, "standard_deviation": 0.68, "sites": 6}, "below_conduction_edge_in_hse06_ev": {"mean": 2.19, "standard_deviation": 0.6, "sites": 6}, "above_valence_edge_by_site_in_hse06_ev": [4.3, 2.98, 3.99, 3.0, 3.16, 4.48], "above_valence_edge_in_r2scan_ev": {"mean": 2.82, "standard_deviation": 0.63, "sites": 6}}, {"charges": "+1/0", "above_valence_edge_in_hse06_ev": {"mean": 3.45, "standard_deviation": 0.5, "sites": 6}, "below_conduction_edge_in_hse06_ev": {"mean": 2.39, "standard_deviation": 0.4, "sites": 6}, "above_valence_edge_by_site_in_hse06_ev": [4.01, 2.86, 4.09, 3.42, 3.12, 3.18], "above_valence_edge_in_r2scan_ev": {"mean": 2.64, "standard_deviation": 0.59, "sites": 6}, "notes_on_hse06": ["At 3 of the 6 sites neither charge is the lowest anywhere in the gap."]}, {"charges": "0/−1", "above_valence_edge_in_hse06_ev": {"mean": 3.51, "standard_deviation": 0.41, "sites": 6}, "below_conduction_edge_in_hse06_ev": {"mean": 2.32, "standard_deviation": 0.37, "sites": 6}, "above_valence_edge_by_site_in_hse06_ev": [3.63, 3.52, 3.92, 3.94, 3.1, 2.95], "above_valence_edge_in_r2scan_ev": {"mean": 2.69, "standard_deviation": 0.38, "sites": 6}, "notes_on_hse06": ["At 1 of the 6 sites neither charge is the lowest anywhere in the gap."]}, {"charges": "−1/−2", "above_valence_edge_in_hse06_ev": {"mean": 3.85, "standard_deviation": 0.89, "sites": 6}, "below_conduction_edge_in_hse06_ev": {"mean": 1.98, "standard_deviation": 0.76, "sites": 6}, "above_valence_edge_by_site_in_hse06_ev": [4.29, 4.05, 4.2, 4.46, 2.06, 4.05], "above_valence_edge_in_r2scan_ev": {"mean": 3.1, "standard_deviation": 0.74, "sites": 6}}, {"charges": "−2/−3", "above_valence_edge_in_hse06_ev": {"mean": 4.65, "standard_deviation": 0.63, "sites": 6}, "below_conduction_edge_in_hse06_ev": {"mean": 1.19, "standard_deviation": 0.54, "sites": 6}, "above_valence_edge_by_site_in_hse06_ev": [5.39, 5.04, 4.87, 4.17, 4.75, 3.65], "above_valence_edge_where_all_carriers_are_on_or_beside_the_defect_in_hse06_ev": {"mean": 4.62, "standard_deviation": 0.7, "sites": 5}, "above_valence_edge_in_r2scan_ev": {"mean": 3.8, "standard_deviation": 0.73, "sites": 6}, "notes_on_hse06": ["At 2 of the 6 sites neither charge is the lowest anywhere in the gap.", "At 1 of the 6 sites a carrier lies mainly on the film's atoms beyond the defect's first neighbours at charge −3, in a trap that the film has anyway or that the defect made."]}, {"charges": "−3/−4", "above_valence_edge_in_hse06_ev": {"mean": 4.05, "standard_deviation": 0.32, "sites": 6}, "below_conduction_edge_in_hse06_ev": {"mean": 1.79, "standard_deviation": 0.45, "sites": 6}, "above_valence_edge_by_site_in_hse06_ev": [3.71, 4.26, 4.22, 4.23, 4.29, 3.58], "above_valence_edge_where_all_carriers_are_on_or_beside_the_defect_in_hse06_ev": {"mean": 4.0, "standard_deviation": 0.33, "sites": 5}, "above_valence_edge_in_r2scan_ev": {"mean": 3.23, "standard_deviation": 0.27, "sites": 6}, "notes_on_hse06": ["At 1 of the 6 sites a carrier lies mainly on the film's atoms beyond the defect's first neighbours at charge −3, in a trap that the film has anyway or that the defect made."]}, {"charges": "+4/+2", "above_valence_edge_in_hse06_ev": {"mean": 2.38, "standard_deviation": 0.95, "sites": 6}, "below_conduction_edge_in_hse06_ev": {"mean": 3.45, "standard_deviation": 0.84, "sites": 6}, "above_valence_edge_by_site_in_hse06_ev": [3.8, 2.74, 1.94, 0.91, 2.28, 2.61], "above_valence_edge_where_all_carriers_are_on_or_beside_the_defect_in_hse06_ev": {"mean": 2.68, "standard_deviation": 0.7, "sites": 5}, "above_valence_edge_in_r2scan_ev": {"mean": 1.52, "standard_deviation": 0.96, "sites": 6}, "notes_on_hse06": ["At 1 of the 6 sites a carrier lies mainly on the film's atoms beyond the defect's first neighbours at charge +4, in a trap that the film has anyway or that the defect made."]}, {"charges": "+2/0", "above_valence_edge_in_hse06_ev": {"mean": 3.55, "standard_deviation": 0.52, "sites": 6}, "below_conduction_edge_in_hse06_ev": {"mean": 2.29, "standard_deviation": 0.42, "sites": 6}, "above_valence_edge_by_site_in_hse06_ev": [4.16, 2.92, 4.04, 3.21, 3.14, 3.83], "above_valence_edge_in_r2scan_ev": {"mean": 2.73, "standard_deviation": 0.54, "sites": 6}}, {"charges": "+1/−1", "above_valence_edge_in_hse06_ev": {"mean": 3.48, "standard_deviation": 0.41, "sites": 6}, "below_conduction_edge_in_hse06_ev": {"mean": 2.36, "standard_deviation": 0.33, "sites": 6}, "above_valence_edge_by_site_in_hse06_ev": [3.82, 3.19, 4.01, 3.68, 3.11, 3.07], "above_valence_edge_in_r2scan_ev": {"mean": 2.67, "standard_deviation": 0.44, "sites": 6}, "notes_on_hse06": ["At 1 of the 6 sites neither charge is the lowest anywhere in the gap."]}, {"charges": "0/−2", "above_valence_edge_in_hse06_ev": {"mean": 3.68, "standard_deviation": 0.59, "sites": 6}, "below_conduction_edge_in_hse06_ev": {"mean": 2.15, "standard_deviation": 0.48, "sites": 6}, "above_valence_edge_by_site_in_hse06_ev": [3.96, 3.79, 4.06, 4.2, 2.58, 3.5], "above_valence_edge_in_r2scan_ev": {"mean": 2.89, "standard_deviation": 0.46, "sites": 6}, "notes_on_hse06": ["At 1 of the 6 sites neither charge is the lowest anywhere in the gap."]}, {"charges": "−1/−3", "above_valence_edge_in_hse06_ev": {"mean": 4.25, "standard_deviation": 0.53, "sites": 6}, "below_conduction_edge_in_hse06_ev": {"mean": 1.59, "standard_deviation": 0.35, "sites": 6}, "above_valence_edge_by_site_in_hse06_ev": [4.84, 4.55, 4.54, 4.31, 3.41, 3.85], "above_valence_edge_where_all_carriers_are_on_or_beside_the_defect_in_hse06_ev": {"mean": 4.42, "standard_deviation": 0.37, "sites": 5}, "above_valence_edge_in_r2scan_ev": {"mean": 3.45, "standard_deviation": 0.4, "sites": 6}, "notes_on_hse06": ["At 1 of the 6 sites neither charge is the lowest anywhere in the gap.", "At 1 of the 6 sites a carrier lies mainly on the film's atoms beyond the defect's first neighbours at charge −3, in a trap that the film has anyway or that the defect made."]}, {"charges": "−2/−4", "above_valence_edge_in_hse06_ev": {"mean": 4.35, "standard_deviation": 0.39, "sites": 6}, "below_conduction_edge_in_hse06_ev": {"mean": 1.49, "standard_deviation": 0.39, "sites": 6}, "above_valence_edge_by_site_in_hse06_ev": [4.55, 4.65, 4.55, 4.2, 4.52, 3.61], "above_valence_edge_in_r2scan_ev": {"mean": 3.52, "standard_deviation": 0.42, "sites": 6}}, {"charges": "+2/−1", "above_valence_edge_in_hse06_ev": {"mean": 3.54, "standard_deviation": 0.39, "sites": 6}, "below_conduction_edge_in_hse06_ev": {"mean": 2.3, "standard_deviation": 0.28, "sites": 6}, "above_valence_edge_by_site_in_hse06_ev": [3.98, 3.12, 4.0, 3.45, 3.12, 3.54], "above_valence_edge_in_r2scan_ev": {"mean": 2.72, "standard_deviation": 0.41, "sites": 6}}, {"charges": "−1/−4", "above_valence_edge_in_hse06_ev": {"mean": 4.18, "standard_deviation": 0.36, "sites": 6}, "below_conduction_edge_in_hse06_ev": {"mean": 1.65, "standard_deviation": 0.23, "sites": 6}, "above_valence_edge_by_site_in_hse06_ev": [4.47, 4.45, 4.43, 4.28, 3.7, 3.76], "above_valence_edge_in_r2scan_ev": {"mean": 3.38, "standard_deviation": 0.31, "sites": 6}}, {"charges": "+2/−2", "above_valence_edge_in_hse06_ev": {"mean": 3.61, "standard_deviation": 0.46, "sites": 6}, "below_conduction_edge_in_hse06_ev": {"mean": 2.22, "standard_deviation": 0.31, "sites": 6}, "above_valence_edge_by_site_in_hse06_ev": [4.06, 3.35, 4.05, 3.71, 2.86, 3.66], "above_valence_edge_in_r2scan_ev": {"mean": 2.81, "standard_deviation": 0.41, "sites": 6}}], "vertical_levels": [{"from_charge": "+4", "to_charge": "+3", "above_valence_edge_in_hse06_ev": {"mean": 4.93, "sites": 1}, "below_conduction_edge_in_hse06_ev": {"mean": 0.6, "sites": 1}, "above_valence_edge_by_site_in_hse06_ev": [null, null, null, null, 4.93, null], "notes_on_hse06": ["At 5 of the 6 sites there is no value, as a carrier lay away from the defect, the orbital nearest the gap wasn't the defect's, the changed state wasn't found on it, or a calculation failed. The mean leaves such sites out."]}, {"from_charge": "+3", "to_charge": "+4", "above_valence_edge_in_hse06_ev": {"mean": 0.54, "standard_deviation": 1.4, "sites": 5}, "below_conduction_edge_in_hse06_ev": {"mean": 5.32, "standard_deviation": 1.32, "sites": 5}, "above_valence_edge_by_site_in_hse06_ev": [2.74, -0.63, -0.7, null, 0.46, 0.85], "notes_on_hse06": ["At 2 of the 6 sites it lies within the valence band.", "At 1 of the 6 sites there is no value, as a carrier lay away from the defect, the orbital nearest the gap wasn't the defect's, the changed state wasn't found on it, or a calculation failed. The mean leaves such sites out."]}, {"from_charge": "+3", "to_charge": "+2", "above_valence_edge_in_hse06_ev": {"mean": 4.27, "standard_deviation": 0.98, "sites": 5}, "below_conduction_edge_in_hse06_ev": {"mean": 1.49, "standard_deviation": 1.0, "sites": 5}, "above_valence_edge_by_site_in_hse06_ev": [null, 4.17, 4.55, 2.64, 4.89, 5.11], "notes_on_hse06": ["At 1 of the 6 sites there is no value, as a carrier lay away from the defect, the orbital nearest the gap wasn't the defect's, the changed state wasn't found on it, or a calculation failed. The mean leaves such sites out."]}, {"from_charge": "+2", "to_charge": "+1", "above_valence_edge_in_hse06_ev": {"mean": 5.3, "standard_deviation": 0.57, "sites": 5}, "below_conduction_edge_in_hse06_ev": {"mean": 0.55, "standard_deviation": 0.53, "sites": 5}, "above_valence_edge_by_site_in_hse06_ev": [5.93, 4.39, 5.57, 5.37, 5.23, null], "notes_on_hse06": ["At 1 of the 6 sites there is no value, as a carrier lay away from the defect, the orbital nearest the gap wasn't the defect's, the changed state wasn't found on it, or a calculation failed. The mean leaves such sites out."]}, {"from_charge": "+1", "to_charge": "+2", "above_valence_edge_in_hse06_ev": {"mean": 1.85, "standard_deviation": 0.7, "sites": 6}, "below_conduction_edge_in_hse06_ev": {"mean": 3.98, "standard_deviation": 0.65, "sites": 6}, "above_valence_edge_by_site_in_hse06_ev": [2.35, 1.16, 2.15, 1.1, 1.53, 2.83]}, {"from_charge": "+1", "to_charge": "0", "above_valence_edge_in_hse06_ev": {"mean": 5.31, "standard_deviation": 0.49, "sites": 5}, "below_conduction_edge_in_hse06_ev": {"mean": 0.54, "standard_deviation": 0.42, "sites": 5}, "above_valence_edge_by_site_in_hse06_ev": [5.99, 4.68, 5.53, 5.07, 5.28, null], "notes_on_hse06": ["At 1 of the 6 sites there is no value, as a carrier lay away from the defect, the orbital nearest the gap wasn't the defect's, the changed state wasn't found on it, or a calculation failed. The mean leaves such sites out."]}, {"from_charge": "0", "to_charge": "+1", "above_valence_edge_in_hse06_ev": {"mean": 1.23, "standard_deviation": 1.04, "sites": 6}, "below_conduction_edge_in_hse06_ev": {"mean": 4.61, "standard_deviation": 0.97, "sites": 6}, "above_valence_edge_by_site_in_hse06_ev": [2.07, 0.35, 2.55, 1.37, 1.25, -0.23], "notes_on_hse06": ["At 1 of the 6 sites it lies within the valence band."]}, {"from_charge": "0", "to_charge": "−1", "above_valence_edge_in_hse06_ev": {"mean": 5.19, "standard_deviation": 0.5, "sites": 5}, "below_conduction_edge_in_hse06_ev": {"mean": 0.62, "standard_deviation": 0.5, "sites": 5}, "above_valence_edge_by_site_in_hse06_ev": [5.66, 5.07, null, 5.49, 5.36, 4.39], "notes_on_hse06": ["At 1 of the 6 sites there is no value, as a carrier lay away from the defect, the orbital nearest the gap wasn't the defect's, the changed state wasn't found on it, or a calculation failed. The mean leaves such sites out."]}, {"from_charge": "−1", "to_charge": "0", "above_valence_edge_in_hse06_ev": {"mean": 1.84, "standard_deviation": 0.26, "sites": 6}, "below_conduction_edge_in_hse06_ev": {"mean": 3.99, "standard_deviation": 0.19, "sites": 6}, "above_valence_edge_by_site_in_hse06_ev": [1.96, 1.98, 2.14, 1.95, 1.49, 1.55]}, {"from_charge": "−1", "to_charge": "−2", "above_valence_edge_in_hse06_ev": {"mean": 5.52, "standard_deviation": 0.19, "sites": 6}, "below_conduction_edge_in_hse06_ev": {"mean": 0.32, "standard_deviation": 0.2, "sites": 6}, "above_valence_edge_by_site_in_hse06_ev": [5.61, 5.79, 5.47, 5.63, 5.29, 5.32]}, {"from_charge": "−2", "to_charge": "−1", "above_valence_edge_in_hse06_ev": {"mean": 2.45, "standard_deviation": 1.0, "sites": 6}, "below_conduction_edge_in_hse06_ev": {"mean": 3.38, "standard_deviation": 0.87, "sites": 6}, "above_valence_edge_by_site_in_hse06_ev": [2.97, 2.5, 2.87, 3.22, 0.47, 2.67]}, {"from_charge": "−3", "to_charge": "−2", "above_valence_edge_in_hse06_ev": {"mean": 2.07, "standard_deviation": 0.54, "sites": 5}, "below_conduction_edge_in_hse06_ev": {"mean": 3.83, "standard_deviation": 0.66, "sites": 5}, "above_valence_edge_by_site_in_hse06_ev": [1.54, 1.86, 2.44, 2.81, null, 1.7], "notes_on_hse06": ["At 1 of the 6 sites there is no value, as a carrier lay away from the defect, the orbital nearest the gap wasn't the defect's, the changed state wasn't found on it, or a calculation failed. The mean leaves such sites out."]}, {"from_charge": "−3", "to_charge": "−4", "above_valence_edge_in_hse06_ev": {"mean": 5.36, "standard_deviation": 0.42, "sites": 5}, "below_conduction_edge_in_hse06_ev": {"mean": 0.54, "standard_deviation": 0.54, "sites": 5}, "above_valence_edge_by_site_in_hse06_ev": [4.89, 5.63, 5.37, 5.89, null, 5.02], "notes_on_hse06": ["At 1 of the 6 sites it lies within the conduction band.", "At 1 of the 6 sites there is no value, as a carrier lay away from the defect, the orbital nearest the gap wasn't the defect's, the changed state wasn't found on it, or a calculation failed. The mean leaves such sites out."]}, {"from_charge": "−4", "to_charge": "−3", "above_valence_edge_in_hse06_ev": {"mean": 2.7, "standard_deviation": 0.41, "sites": 6}, "below_conduction_edge_in_hse06_ev": {"mean": 3.13, "standard_deviation": 0.39, "sites": 6}, "above_valence_edge_by_site_in_hse06_ev": [2.6, 2.95, 3.14, 3.08, 2.19, 2.27]}], "u_by_charge_in_hse06_ev": {"+3": {"mean": -2.13, "standard_deviation": 0.54, "sites": 5}, "+2": {"mean": 2.33, "standard_deviation": 0.86, "sites": 6}, "+1": {"mean": -0.2, "standard_deviation": 0.59, "sites": 6}, "0": {"mean": 0.06, "standard_deviation": 0.42, "sites": 6}, "−1": {"mean": 0.34, "standard_deviation": 0.73, "sites": 6}, "−2": {"mean": 0.41, "standard_deviation": 0.71, "sites": 5}, "−3": {"mean": -0.63, "standard_deviation": 0.69, "sites": 5}}, "states_in_hse06": [{"charge": "+4", "sites_by_where_its_carriers_lie": {"on or beside the defect": 5, "some trapped elsewhere in the film": 1}, "sites_where_it_is_the_lowest_of_the_charges_tried_somewhere_in_the_gap": 6, "sites_by_unpaired_electrons": {"0": 6}, "sites_with_a_new_bond_between_anions": {"O–O": 1}, "the_guests_spin_and_bonds_are_of": "the 5 of these sites with no carrier elsewhere", "bonds_of_the_added_C": {"O": {"mean_number": 3.0, "mean_length_angstrom": 1.28}}, "formation_energy_in_r2scan_ev": {"mean": -4.11, "standard_deviation": 2.64, "sites": 6}}, {"charge": "+3", "sites_by_where_its_carriers_lie": {"on or beside the defect": 6}, "sites_where_it_is_the_lowest_of_the_charges_tried_somewhere_in_the_gap": 0, "sites_by_unpaired_electrons": {"1": 6}, "sites_by_element_with_most_spin": {"C": 6}, "spin_on_the_added_C_where_the_state_has_unpaired_electrons": {"mean": 0.6, "standard_deviation": 0.05, "sites": 6}, "bonds_of_the_added_C": {"O": {"mean_number": 2.7, "mean_length_angstrom": 1.33}, "La": {"mean_number": 0.2, "mean_length_angstrom": 3.06}}, "formation_energy_in_r2scan_ev": {"mean": -1.59, "standard_deviation": 1.63, "sites": 6}}, {"charge": "+2", "sites_by_where_its_carriers_lie": {"on or beside the defect": 6}, "sites_where_it_is_the_lowest_of_the_charges_tried_somewhere_in_the_gap": 6, "sites_by_unpaired_electrons": {"0": 6}, "bonds_of_the_added_C": {"O": {"mean_number": 1.7, "mean_length_angstrom": 1.24}, "Si": {"mean_number": 0.7, "mean_length_angstrom": 1.92}, "La": {"mean_number": 0.2, "mean_length_angstrom": 2.81}}, "formation_energy_in_r2scan_ev": {"mean": -1.06, "standard_deviation": 1.14, "sites": 6}}, {"charge": "+1", "sites_by_where_its_carriers_lie": {"on or beside the defect": 6}, "sites_where_it_is_the_lowest_of_the_charges_tried_somewhere_in_the_gap": 2, "sites_by_unpaired_electrons": {"1": 6}, "sites_by_element_with_most_spin": {"C": 6}, "spin_on_the_added_C_where_the_state_has_unpaired_electrons": {"mean": 0.52, "standard_deviation": 0.04, "sites": 6}, "bonds_of_the_added_C": {"O": {"mean_number": 1.8, "mean_length_angstrom": 1.33}, "Si": {"mean_number": 0.8, "mean_length_angstrom": 1.83}, "La": {"mean_number": 0.3, "mean_length_angstrom": 2.87}}, "formation_energy_in_r2scan_ev": {"mean": 1.76, "standard_deviation": 0.68, "sites": 6}}, {"charge": "0", "sites_by_where_its_carriers_lie": {"on or beside the defect": 6}, "sites_where_it_is_the_lowest_of_the_charges_tried_somewhere_in_the_gap": 2, "sites_by_unpaired_electrons": {"0": 6}, "bonds_of_the_added_C": {"Si": {"mean_number": 1.3, "mean_length_angstrom": 1.89}, "O": {"mean_number": 1.2, "mean_length_angstrom": 1.29}, "La": {"mean_number": 0.7, "mean_length_angstrom": 2.71}}, "formation_energy_in_r2scan_ev": {"mean": 4.4, "standard_deviation": 0.29, "sites": 6}}, {"charge": "−1", "sites_by_where_its_carriers_lie": {"on or beside the defect": 6}, "sites_where_it_is_the_lowest_of_the_charges_tried_somewhere_in_the_gap": 5, "sites_by_unpaired_electrons": {"1": 6}, "sites_by_element_with_most_spin": {"C": 6}, "spin_on_the_added_C_where_the_state_has_unpaired_electrons": {"mean": 0.61, "standard_deviation": 0.02, "sites": 6}, "bonds_of_the_added_C": {"Si": {"mean_number": 1.5, "mean_length_angstrom": 1.84}, "O": {"mean_number": 1.0, "mean_length_angstrom": 1.36}, "La": {"mean_number": 1.0, "mean_length_angstrom": 2.74}}, "formation_energy_in_r2scan_ev": {"mean": 7.09, "standard_deviation": 0.43, "sites": 6}}, {"charge": "−2", "sites_by_where_its_carriers_lie": {"on or beside the defect": 6}, "sites_where_it_is_the_lowest_of_the_charges_tried_somewhere_in_the_gap": 4, "sites_by_unpaired_electrons": {"0": 6}, "bonds_of_the_added_C": {"Si": {"mean_number": 1.7, "mean_length_angstrom": 1.83}, "La": {"mean_number": 1.3, "mean_length_angstrom": 2.65}, "O": {"mean_number": 1.0, "mean_length_angstrom": 1.47}}, "formation_energy_in_r2scan_ev": {"mean": 10.19, "standard_deviation": 0.93, "sites": 6}}, {"charge": "−3", "sites_by_where_its_carriers_lie": {"on or beside the defect": 5, "some trapped elsewhere in the film": 1}, "sites_where_it_is_the_lowest_of_the_charges_tried_somewhere_in_the_gap": 0, "sites_by_unpaired_electrons": {"1": 6}, "sites_by_element_with_most_spin": {"C": 5, "La": 1}, "the_guests_spin_and_bonds_are_of": "the 5 of these sites with no carrier elsewhere", "spin_on_the_added_C_where_the_state_has_unpaired_electrons": {"mean": 0.77, "standard_deviation": 0.02, "sites": 5}, "bonds_of_the_added_C": {"La": {"mean_number": 2.4, "mean_length_angstrom": 2.69}, "Si": {"mean_number": 1.6, "mean_length_angstrom": 1.81}}, "formation_energy_in_r2scan_ev": {"mean": 13.99, "standard_deviation": 1.12, "sites": 6}}, {"charge": "−4", "sites_by_where_its_carriers_lie": {"on or beside the defect": 6}, "sites_where_it_is_the_lowest_of_the_charges_tried_somewhere_in_the_gap": 6, "sites_by_unpaired_electrons": {"0": 6}, "bonds_of_the_added_C": {"La": {"mean_number": 2.7, "mean_length_angstrom": 2.65}, "Si": {"mean_number": 1.8, "mean_length_angstrom": 1.77}}, "formation_energy_in_r2scan_ev": {"mean": 17.23, "standard_deviation": 1.25, "sites": 6}}], "film": {"cells": 6, "atoms_in_a_cell": {"La": 20, "O": 70, "Si": 20}, "atoms_of_all_its_cells_by_number_of_bonds_in_r2scan": {"La": {"6": 12, "7": 42, "8": 59, "9": 7}, "O": {"2": 26, "3": 247, "4": 147}, "Si": {"4": 120}}, "density_in_r2scan_rvv10_g_per_cm3": 4.7, "static_dielectric_constant_in_r2scan": 13.55, "electronic_dielectric_constant_in_r2scan": 3.26, "gap_in_hse06_ev": 5.83, "gap_in_r2scan_ev": 4.61, "cells_found_to_trap_one_hole_stably_with_nothing_added_in_hse06": "6 of 6", "level_of_that_hole_above_valence_edge_in_hse06_ev": {"mean": 1.02, "standard_deviation": 0.19, "sites": 6}, "cells_found_to_trap_one_electron_stably_with_nothing_added_in_hse06": "6 of 6", "level_of_that_electron_above_valence_edge_in_hse06_ev": {"mean": 5.15, "standard_deviation": 0.28, "sites": 6}}, "run_times": ["a batch of r²SCAN relaxations in our DFT code, 409 runs (110 to 111 atoms): 13 to 1,437 s each on 16 vCPUs (AMD EPYC, Intel Xeon).", "a batch of HSE06 relaxations in our DFT code, 91 runs (110 to 111 atoms): 52 to 759 s each on 16 vCPUs (AMD EPYC).", "a batch of HSE06 single points in our DFT code, 6 runs (111 atoms): 794 to 1,257 s each on 16 vCPUs (AMD EPYC)."]}